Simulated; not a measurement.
{"formula": "LiTi8O16", "space_group": "P1", "property": "electric field gradients and quadrupole couplings", "method": {"name": "r²SCAN+U (U = 1.4 eV on Ti)", "program": "dft", "known_error": "In our tests on 74 crystals, none a known magnet or with a U, 83 quadrupole couplings lay typically 10% from the measured ones, but small ones can be far off, and in four salts with nearly degenerate d orbitals Fe's Mössbauer splittings were mostly 1.6 to 3 times too large."}, "notes": ["The gradients are for atoms at rest. Vzz is the tensor's principal value of largest size. A coupling is the size of eQVzz/h, for the isotope's tabulated quadrupole moment Q (Stone, IAEA, INDC(NDS)-0833, 2021). A site's number counts its element's sites in the structure's order.", "The gradients are those of the magnetic state, whose order, uneven filling of the orbitals or slight distortion can give a site a gradient or an asymmetry that the structure's symmetry forbids. Where it makes a site's atoms differ, the largest is given. An NQR line leaves out the hyperfine field of that order, which would split it.", "The remaining notes are on the crystal's structure and ground state.", "r²SCAN+U can choose the wrong magnetic order, or give one to a crystal that really has none.", "A U can give moments to a compound with one d electron that really has none, as it does the metal SrVO₃, and VO₂, whose ions really pair."], "caution": "Some of these results are doubtful; see the notes after them.", "structure": {"cell": {"a": 5.164, "b": 5.511, "c": 9.263, "alpha": 89.07, "beta": 89.32, "gamma": 89.25}, "sites": [["Li", "1a", 0.0064, 0.0065, -0.0056], ["Ti", "1a", 0.1837, 0.715, 0.7652], ["Ti", "1a", 0.1861, 0.2165, 0.5345], ["Ti", "1a", 0.4186, 0.7257, 0.2701], ["Ti", "1a", 0.4429, 0.2311, 0.0264], ["Ti", "1a", 0.6633, 0.0145, 0.7681], ["Ti", "1a", 0.6835, 0.5242, 0.5287], ["Ti", "1a", 0.9176, 0.0274, 0.2834], ["Ti", "1a", 0.9262, 0.5171, 0.0341], ["O", "1a", 0.0235, 0.0056, 0.6663], ["O", "1a", 0.0131, 0.506, 0.6325], ["O", "1a", 0.0943, 0.7473, 0.1637], ["O", "1a", 0.0988, 0.2358, 0.1347], ["O", "1a", 0.2382, 0.976, 0.3887], ["O", "1a", 0.2481, 0.4783, 0.9128], ["O", "1a", 0.3469, 0.98, 0.8981], ["O", "1a", 0.373, 0.4811, 0.4092], ["O", "1a", 0.5124, 0.2374, 0.6285], ["O", "1a", 0.5097, 0.7226, 0.6685], ["O", "1a", 0.5979, 0.5156, 0.1334], ["O", "1a", 0.6038, 0.0129, 0.169], ["O", "1a", 0.7372, 0.7745, 0.391], ["O", "1a", 0.761, 0.2572, 0.9213], ["O", "1a", 0.8646, 0.7605, 0.8902], ["O", "1a", 0.8718, 0.2749, 0.4136]], "relaxed_in": "r²SCAN+U (U = 1.4 eV on Ti)", "starting_structure": "a calculated one from the Materials Project"}, "values": {"sites": {"Li": {"Vzz_1e21_V_per_m2": 0.164, "asymmetry": 0.74, "isotope": "7Li", "quadrupole_coupling_size_MHz": 0.158, "highest_NQR_line_MHz": 0.086}, "Ti1": {"Vzz_1e21_V_per_m2": 2.91, "asymmetry": 0.71, "Vzz_axis": "towards a neighbouring O", "isotope": "49Ti", "quadrupole_coupling_size_MHz": 17.4, "highest_NQR_line_MHz": 3.53}, "Ti2": {"Vzz_1e21_V_per_m2": 2.25, "asymmetry": 0.86, "Vzz_axis": "at 77° to its shortest bond (to O)", "isotope": "49Ti", "quadrupole_coupling_size_MHz": 13.4, "highest_NQR_line_MHz": 2.65}, "Ti3": {"Vzz_1e21_V_per_m2": 2.16, "asymmetry": 0.84, "Vzz_axis": "at 69° to its shortest bond (to O)", "isotope": "49Ti", "quadrupole_coupling_size_MHz": 12.9, "highest_NQR_line_MHz": 2.55}, "Ti4": {"Vzz_1e21_V_per_m2": -1.26, "asymmetry": 0.51, "Vzz_axis": "at 31° to its shortest bond (to O)", "isotope": "49Ti", "quadrupole_coupling_size_MHz": 7.54, "highest_NQR_line_MHz": 1.57}, "Ti5": {"Vzz_1e21_V_per_m2": 5.86, "asymmetry": 0.27, "Vzz_axis": "at 32° to its shortest bond (to O)", "isotope": "49Ti", "quadrupole_coupling_size_MHz": 35.0, "highest_NQR_line_MHz": 7.44}, "Ti6": {"Vzz_1e21_V_per_m2": 1.56, "asymmetry": 0.39, "Vzz_axis": "at 61° to its shortest bond (to O)", "isotope": "49Ti", "quadrupole_coupling_size_MHz": 9.34, "highest_NQR_line_MHz": 1.97}, "Ti7": {"Vzz_1e21_V_per_m2": -3.52, "asymmetry": 0.29, "Vzz_axis": "at 48° to its shortest bond (to O)", "isotope": "49Ti", "quadrupole_coupling_size_MHz": 21.0, "highest_NQR_line_MHz": 4.47}, "Ti8": {"Vzz_1e21_V_per_m2": 1.63, "asymmetry": 0.57, "Vzz_axis": "towards a neighbouring O", "isotope": "49Ti", "quadrupole_coupling_size_MHz": 9.72, "highest_NQR_line_MHz": 2.01}, "O1": {"Vzz_1e21_V_per_m2": -3.13, "asymmetry": 0.49, "isotope": "17O", "quadrupole_coupling_size_MHz": 1.94, "highest_NQR_line_MHz": 0.557}, "O2": {"Vzz_1e21_V_per_m2": -2.96, "asymmetry": 0.78, "isotope": "17O", "quadrupole_coupling_size_MHz": 1.83, "highest_NQR_line_MHz": 0.502}, "O3": {"Vzz_1e21_V_per_m2": -2.66, "asymmetry": 0.79, "isotope": "17O", "quadrupole_coupling_size_MHz": 1.65, "highest_NQR_line_MHz": 0.451}, "O4": {"Vzz_1e21_V_per_m2": -3.0, "asymmetry": 0.93, "isotope": "17O", "quadrupole_coupling_size_MHz": 1.86, "highest_NQR_line_MHz": 0.497}, "O5": {"Vzz_1e21_V_per_m2": 2.83, "asymmetry": 1.0, "isotope": "17O", "quadrupole_coupling_size_MHz": 1.75, "highest_NQR_line_MHz": 0.464}, "O6": {"Vzz_1e21_V_per_m2": -2.55, "asymmetry": 0.85, "isotope": "17O", "quadrupole_coupling_size_MHz": 1.58, "highest_NQR_line_MHz": 0.428}, "O7": {"Vzz_1e21_V_per_m2": -3.45, "asymmetry": 0.32, "isotope": "17O", "quadrupole_coupling_size_MHz": 2.14, "highest_NQR_line_MHz": 0.629}, "O8": {"Vzz_1e21_V_per_m2": -2.46, "asymmetry": 0.9, "isotope": "17O", "quadrupole_coupling_size_MHz": 1.52, "highest_NQR_line_MHz": 0.409}, "O9": {"Vzz_1e21_V_per_m2": -2.19, "asymmetry": 0.44, "isotope": "17O", "quadrupole_coupling_size_MHz": 1.36, "highest_NQR_line_MHz": 0.393}, "O10": {"Vzz_1e21_V_per_m2": -2.21, "asymmetry": 0.98, "isotope": "17O", "quadrupole_coupling_size_MHz": 1.37, "highest_NQR_line_MHz": 0.362}, "O11": {"Vzz_1e21_V_per_m2": -2.74, "asymmetry": 0.82, "isotope": "17O", "quadrupole_coupling_size_MHz": 1.7, "highest_NQR_line_MHz": 0.462}, "O12": {"Vzz_1e21_V_per_m2": -2.91, "asymmetry": 0.53, "isotope": "17O", "quadrupole_coupling_size_MHz": 1.8, "highest_NQR_line_MHz": 0.514}, "O13": {"Vzz_1e21_V_per_m2": -2.4, "asymmetry": 0.83, "isotope": "17O", "quadrupole_coupling_size_MHz": 1.49, "highest_NQR_line_MHz": 0.404}, "O14": {"Vzz_1e21_V_per_m2": 2.63, "asymmetry": 0.72, "isotope": "17O", "quadrupole_coupling_size_MHz": 1.63, "highest_NQR_line_MHz": 0.452}, "O15": {"Vzz_1e21_V_per_m2": -2.34, "asymmetry": 0.82, "isotope": "17O", "quadrupole_coupling_size_MHz": 1.45, "highest_NQR_line_MHz": 0.394}, "O16": {"Vzz_1e21_V_per_m2": -2.42, "asymmetry": 0.73, "isotope": "17O", "quadrupole_coupling_size_MHz": 1.5, "highest_NQR_line_MHz": 0.414}}}, "ground_state": {"method": "r²SCAN+U", "program": "dft", "energy_above_hull_meV_per_atom": 20, "magnetic_order": "ferromagnetic", "kind_of_order_is_decided_in_this_method": false}, "notes_on_the_results": {"notes": ["Where the asymmetry is near 1, Vzz's sign and axis say little.", "The remaining notes are on the crystal's structure and ground state.", "The magnetic order is undecided, since the lowest states are too close to rank with confidence.", "The electrons with a U may settle in several states, and this is the lowest that a search found in this cell."]}, "run_times": {"this_property": ["r²SCAN+U single point with electric field gradients (25 atoms, 150 k-points, spin-polarised): 2.3 min on 16 vCPUs (Intel Xeon)."]}}